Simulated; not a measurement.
{"formula": "BaLaCuTeSe2", "space_group": "Pnma", "property": "refractive index and optical absorption", "method": {"name": "r²SCAN+rVV10 by independent particles, moved to HSE06's gap, without excitons, local fields, phonons or spin–orbit coupling", "program": "dft", "known_error": "In our tests on 54 crystals with direct gaps over 1.2 eV, it missed the refractive index measured below the gap by 3% on average, while Abbe numbers were about a quarter too high, and absorption near the edge was often only half the measured."}, "notes": ["If p, d or f levels of Te form a band edge, spin–orbit coupling mixes them, which can brighten a weak or forbidden transition, though not one that parity forbids, and can shrink the spread between polarisations. r²SCAN+rVV10 misplaces the f levels of La, so the transitions from or to them are unreliable.", "The onsets share the error of HSE06's gap. In our tests on 80 compounds of Cu or Ag, HSE06 missed the measured gap by 0.35 eV on average, and was usually too narrow.", "The remaining notes are on the crystal's structure and ground state.", "r²SCAN+rVV10 puts Cu's and Ag's filled d levels too high, so such a compound's gap is typically 0.6 to 1.1 eV too narrow, and can close."], "caution": "Some of these results are doubtful; see the notes after them.", "structure": {"cell": {"a": 12.008, "b": 4.499, "c": 12.391}, "sites": [["Ba", "4c", 0.2023, 0.25, 0.0086], ["La", "4c", 0.0127, 0.25, 0.6795], ["Cu", "4c", 0.2478, 0.25, 0.2925], ["Te", "4c", 0.452, 0.25, 0.3604], ["Se", "4c", 0.1058, 0.25, 0.4394], ["Se", "4c", 0.2746, 0.25, 0.7054]], "relaxed_in": "r²SCAN+rVV10", "starting_structure": "a calculated one from the Open Quantum Materials Database"}, "values": {"refractive_index_at_long_wavelengths": 2.77, "electronic_permittivity": 7.69, "refractive_index_at_589_nm": 3.23, "refractive_index_at_589_nm_by_polarisation": {"along a": 3.28, "along b": 3.18, "along c": 3.22}, "birefringence_at_long_wavelengths": 0.032, "birefringence_at_589_nm": 0.093, "abbe_number": null, "onset_of_direct_absorption_at_1_per_μm_eV": 1.84, "onset_above_band_gap_eV": 0.34, "onset_of_direct_absorption_at_10_per_μm_eV": 2.67, "direct_absorption_at_589_nm_per_μm": 2.9, "efficiency_of_an_ideal_solar_cell_0.5_μm_thick_by_direct_absorption_percent": 20.6}, "ground_state": {"method": "r²SCAN+rVV10", "program": "dft", "energy_above_hull_meV_per_atom": 26, "magnetic_order": "none"}, "notes_on_the_results": {"notes": ["Every transition is moved up by 0.47 eV, which makes the least direct gap 1.50 eV, as in HSE06. That is also its band gap.", "The transition across r²SCAN+rVV10's least direct gap, at Γ, is forbidden or nearly so: its Kane energy 2|p|²/m is under 0.01 eV. The first transition at that point whose mean Kane energy is 1 eV or more lies 1.13 eV higher.", "Direct absorption that is under 1 per μm, but can still matter in a thick piece, begins at the least direct gap of 1.50 eV.", "Some polarisation reaches 1 per μm at 1.81 eV, and at 2.08 eV all of them do, a spread of 0.27 eV. By axis, it is first reached at 2.00 eV along a, 2.08 eV along b and 1.81 eV along c.", "Up to 8 eV, the mean ε₂, smoothed by 0.1 eV, has peaks of 8.2 at 3.4 eV and 9.1 at 5.1 eV.", "Light of 589 nm lies above the direct gap, so the index there is the real part of a complex one, which we haven't tested and which can change fast with the wavelength. The mean index rises by 0.1866 from 656 to 486 nm, for an Abbe number of 11.9, which doesn't count, since the crystal absorbs at or near those wavelengths.", "Sunlight (AM1.5G) offers 29.0 mA/cm² above the band gap of 1.50 eV, of which a film 500 nm thick on a mirror, with no reflection at its front, absorbs 18.8. With only the radiative loss of a perfect absorber with that gap, a film's efficiency would be 20.6%.", "Spin–orbit coupling, which is left out, narrows the least direct gap by 0.13 eV, and may move the onsets by as much."]}, "run_times": {"this_property": ["HSE06 single point with band energies (24 atoms, 20 k-points, bands at 2 k-points): 28 s on 32 vCPUs (AMD EPYC).", "r²SCAN+rVV10 single point with independent-particle optics (24 atoms, 32 k-points, 363 bands, k·p interpolation between the k-points): 2.5 min on 4 vCPUs (AMD EPYC).", "r²SCAN+rVV10 single point with independent-particle optics (24 atoms, 32 k-points, 1 k-point for the optics, 105 empty bands): 67 s on 16 vCPUs (Intel Xeon).", "Together these used 43 vCPU-minutes."]}}